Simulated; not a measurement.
{"formula": "SrYNi2Si4", "space_group": "Amm2", "property": "plasma frequency and Fermi velocity", "method": {"name": "r²SCAN", "program": "The DFT code and BoltzTraP2 26.3.1", "known_error": "In our tests on 28 metals, its plasma frequencies missed the measured ones by 13% in the median and were mostly too high, most of all in the magnets Fe and FeSn, at 1.7 and 2.6 times the measured."}, "notes": ["BoltzTraP2 interpolated the bands from 643 irreducible k-points. The sums over the Fermi surface are at 300 K, without spin–orbit coupling. The plasma frequency is Drude's, unscreened. All electrons are taken to have one mean free path λ, which isn't calculated. Correlations that make electrons heavier are left out."], "values": {"plasma_frequency_eV": 4.73, "rms_fermi_velocity_1e5_m_per_s": 6.51, "resistivity_times_mean_free_path_1e-16_ohm_m2": 14.5, "lowest_plasma_frequency_eV": 3.37, "highest_plasma_frequency_eV": 5.64, "resistivity_times_mean_free_path_along_best_axis_1e-16_ohm_m2": 10.1, "resistivity_times_mean_free_path_along_worst_axis_1e-16_ohm_m2": 27.1}, "structure": {"cell": {"a": 3.981, "b": 4.111, "c": 16.764}, "sites": [["Sr", "2a", 0, 0, 0], ["Y", "2b", 0.5, 0, 0.2165], ["Ni", "2a", 0, 0, 0.7837], ["Ni", "2b", 0.5, 0, 0.4241], ["Si", "2a", 0, 0, 0.3538], ["Si", "2a", 0, 0, 0.6503], ["Si", "2b", 0.5, 0, 0.5691], ["Si", "2b", 0.5, 0, 0.8536]], "relaxed_in": "r²SCAN", "starting_structure": "a calculated one from the Open Quantum Materials Database"}, "ground_state": {"method": "r²SCAN", "program": "dft", "energy_above_hull_meV_per_atom": 34, "magnetic_order": "none"}, "notes_on_the_results": {"notes": ["The plasma frequency is 5.64 eV along a, 4.89 along b and 3.37 along c, with a root mean square of 4.73. On their own k-mesh, these sums have 0.35 states per eV and atom at the Fermi level.", "The resistivity times λ is 10.1 × 10⁻¹⁶ Ω m² along a, 14.3 along b and 27.1 along c, with a harmonic mean of 14.5."]}, "run_times": {"this_property": ["r²SCAN single point with band energies (8 atoms, 320 k-points, bands at 102 k-points): 25 s on 4 vCPUs (AMD EPYC).", "r²SCAN single point with band energies, 4 runs (8 atoms, 320 k-points): from 13 s (bands at 643 k-points) to 18 s (bands at 320 k-points) on 16 vCPUs (AMD EPYC), summing to 63 s.", "BoltzTraP2, band interpolation and Boltzmann transport, 3 runs (8 atoms, 4 bands): from 5 s (102 irreducible k-points) to 6 s (643 irreducible k-points) on 4 vCPUs (Intel Xeon), summing to 16 s.", "Together these used 20 vCPU-minutes."]}}